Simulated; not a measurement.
{"formula": "HoCd3", "space_group": "Cmcm", "property": "relaxed structure and formation energy", "method": {"name": "r²SCAN", "program": "our DFT code", "known_error": "On compounds of trivalent lanthanides with 4f in the core in our tests, it missed measured volumes by 1.5% and five formation enthalpies by 0.1 eV per atom on average. Its competing phases and elements may have used one too. Put on one zero, their energies agreed within 0.13 meV per atom in nine of ten, but about one magnetic run in fifty ended in another state."}, "notes": ["A learned potential took the relaxation's first steps, and DFT finished it. No distortion of lower symmetry was looked for, except any that an order of spins or orbitals brings, so the crystal may be unstable against one.", "The hull is built from a list of measured and predicted phases of these elements, in the same method. Most of those were relaxed by a learned potential and then loosely by DFT, which in a few left the potential's cell as it was.", "The states at the Fermi level are averaged over about 0.1 eV.", "A label such as Cd1 counts that element's sites, in the structure's order.", "The formation energy is relative to hcp Ho (taken without spin, though weak 5d moments would lower it by about 20 meV per atom) and hcp Cd.", "Ho is calculated as trivalent, with its 4f electrons held in the core, so their moment and levels are left out. Its PAW file is pslibrary's, regenerated with an added f projector that was set by agreement with VASP.", "Holding 4f in the core leaves false steps in formation energy from one lanthanide to the next. The energy above the hull mostly cancels these steps. A frozen 4f shell overstates the lanthanides' contraction. In our r²SCAN tests against measured cells, insulators' volumes were typically 2% too large with Pr or Nd and 1 to 2% too small with Dy to Tm, against 0.5% too large with Y, La or Lu."], "caution": "Some of these results are doubtful; see the notes after them.", "values": {"formation_energy_eV_per_atom": -0.319, "energy_above_hull_meV_per_atom": 0, "band_gap_eV": 0.0, "states_at_fermi_level_per_eV_per_atom": 0.43, "unenhanced_sommerfeld_coefficient_mJ_per_K2_per_mol_of_atoms": 1.0, "density_g_per_cm3": 9.09, "volume_Å3_per_atom": 22.95, "magnetic_order_without_4f_moments": "none", "dimensions_of_bonding": 3, "is_polar": false, "nearest_neighbours_Å": {"Cd–Cd": 2.98, "Ho–Cd": 3.16}, "neighbours": {"Ho": "12 Cd at 3.16 to 3.55 Å", "Cd1": "8 Cd (4 at 2.98, 2 at 3.20 and 2 at 3.28 Å) and 4 Ho (2 at 3.16 and 2 at 3.55 Å) [distorted anticuboctahedron]", "Cd2": "7 Cd at 2.98 to 3.28 Å and 4 Ho (2 at 3.17, 1 at 3.19 and 1 at 3.29 Å)"}, "shortest_distances_of_other_pairs_Å": {"Ho–Ho": 3.8}, "lowest_mixture_of_other_formulas": [{"formula": "HoCd5", "space_group": "C2/m", "share_of_atoms": 0.5, "formation_energy_eV_per_atom": -0.224, "structure_is_by_analogy": true}, {"formula": "HoCd2", "space_group": "P6/mmm", "share_of_atoms": 0.5, "formation_energy_eV_per_atom": -0.366, "structure_is_from": "the Materials Project"}], "energy_above_that_mixture_meV_per_atom": -24}, "structure": {"cell": {"a": 7.05, "b": 10.81, "c": 4.817}, "sites": [["Ho", "4c", 0, 0.1359, 0.25], ["Cd", "4c", 0, 0.6752, 0.25], ["Cd", "8g", 0.2155, 0.4059, 0.25]], "relaxed_in": "r²SCAN", "before_relaxation": {"source": "a calculated one from the Materials Project", "space_group": "Cmcm", "cell": {"a": 7.072, "b": 10.788, "c": 4.83}, "sites": [["Ho", "4c", 0, 0.1363, 0.25], ["Cd", "4c", 0, 0.6737, 0.25], ["Cd", "8g", 0.2169, 0.4059, 0.25]]}}, "notes_on_the_results": {"notes": ["Another structure of this formula, one built by analogy with a form of TbCd₃, in space group P6_3/mmc, lies 3 meV per atom above the crystal, which counts as a tie, and has nearly the same volume.", "The relaxed crystal is itself among the listed phases, one from the Materials Project, and the Materials Project or the COD lists a sample in its space group.", "No lower state came from starting with parallel or opposed spins."]}, "run_times": {"relaxation_and_ground_state": ["The learned potential PET-OMat, first guess at the structure, which DFT may not use (8 atoms): 8 s on 4 vCPUs (Intel Xeon).", "Our DFT code, r²SCAN single point, 9 runs (8 atoms): from 12 s (256 k-points, light settings) to 28 s (192 k-points, spin-polarised, light settings) on 4 vCPUs (AMD EPYC), summing to 2.8 min.", "Our DFT code, r²SCAN single point, 4 runs (16 atoms, spin-polarised, light settings): from 11 s to 21 s (both of those: 96 k-points) on 16 vCPUs (AMD EPYC), summing to 60 s.", "Our DFT code, r²SCAN relaxation, 2 runs (8 atoms, 5 steps): 10 s (192 k-points) and 16 s (480 k-points) on 16 vCPUs (AMD EPYC).", "Our DFT code, r²SCAN single point with band energies (8 atoms, 252 k-points, bands at 211 k-points): 15 s on 16 vCPUs (AMD EPYC).", "Together these used 39 vCPU-minutes."]}}